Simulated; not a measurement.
{"formula": "BaAl(BO3)F2", "space_group": "P-62c", "property": "point defect", "of": {"defect": "interstitial H"}, "method": {"name": "r²SCAN supercell at one k-point, searched from several starting structures in PBEsol, corrected for its size, and set against HSE06's band edges", "program": "VASP 6.6.1, with our DFT code for the band edges and the permittivity, and pydefect 0.10.1 for the correction", "known_error": "Hydrogen's levels were 0.07 eV from measured ones on average in eight semiconductors, though in wide gaps it came out deep where a shallow state is also seen; formation energies were 0.5 eV off for Schottky and Frenkel pairs, nearly all in halides, and a like calculation of neutral oxygen vacancies was 0.8 eV off."}, "notes": ["Charges from +1 to −1 were calculated, in a supercell of 64 atoms whose images lie 9.8 Å apart. There, at one mean-value k-point, away from Γ, VASP relaxed eleven defect structures with PBEsol, and then, with r²SCAN, the best at each charge that the defect held. A relaxation stops, often at its first step in the second functional, once it is predicted to gain under 4 meV more in the first or 8 meV in the second, and that gain is counted. One that runs out of steps may have up to 50 meV left. The size correction (after Kumagai and Oba) uses a static permittivity of 8.7 to 9.3 by axis.", "Only its likeliest places were calculated, so a lower one may have been missed. Only the nearest neighbours are listed, so longer bonds may be left out. HSE06 often makes so wide a gap too narrow, by a few tenths of an eV or, in the widest, by over 2 eV, so levels may lie further from one edge or both than is given, and one just inside the true gap may be missed. The edges' error also passes into the formation energies of charged states, and of those with a shallow or localised carrier.", "The remaining notes are on the crystal's structure and ground state.", "The gap in r²SCAN is typically 20 to 30% too narrow, by our tests."], "values": {"host_band_gap_eV": 8.3, "stable_charges": [1, -1], "transition_levels": [{"charges": "+1/-1", "above_valence_band_eV": 4.85, "below_conduction_band_eV": 3.45}], "formation_energy_with_fermi_level_at_valence_band_top_eV": {"+1": -2.22, "-1": 7.48}, "formation_energy_with_fermi_level_in_mid_gap_eV": 1.93, "growth_for_these_energies": {"favours_the_defect": "most", "chemical_potentials_from_elements_at_0_K_eV": {"H": -0.71}, "in_equilibrium_with": ["H₂ gas at 1000 K and 1 bar"]}}, "structure": {"cell": {"a": 4.887, "c": 9.373}, "sites": [["Ba", "2a", 0, 0, 0], ["Al", "2c", "1/3", "2/3", 0.25], ["B", "2d", "2/3", "1/3", 0.25], ["O", "6h", 0.3829, 0.0555, 0.25], ["F", "4f", "1/3", "2/3", 0.0538]], "relaxed_in": "r²SCAN", "starting_structure": "a measured one from the Crystallography Open Database"}, "ground_state": {"method": "r²SCAN", "program": "our DFT code", "energy_above_hull_meV_per_atom": 0, "magnetic_order": "none"}, "notes_on_the_results": {"notes": ["Aligned by the mean electrostatic potential, HSE06's valence-band top lies 0.91 eV below r²SCAN's, and its conduction-band bottom 0.21 eV above r²SCAN's, whose gap is 7.18 eV with the supercell's settings. Unless it is said below, a deep level stays put while those edges move, so its depth changes by that edge's shift.", "The level (+1/−1) takes more than one electron at once (negative U), and there the charge 0 lies 1.15 eV higher.", "At a charge of +1, it has 1 O at 0.99 Å. At a charge of −1, it has 1 B at 1.21 Å.", "With the Fermi level at the valence-band top, the formation energy is 3.78 eV at a charge of 0. By these runs that charge is never stable.", "H₂ is taken as no richer than at 1000 K and 1 bar, and all else is at 0 K. Steam and hydrogen's other gaseous compounds are counted only as solids at 0 K, so in a crystal that hydrogen reduces easily the true formation energy is higher. With the Fermi level less than 2.22 eV above the valence-band top, or less than 0.82 eV below the conduction-band bottom, its energy is below zero, so it would form until it had pushed the Fermi level back.", "The remaining notes are on the crystal's structure and ground state.", "The crystal's relaxation began in space group P-6 with 16 atoms in the primitive cell, and ended within 0.03 Å of the higher symmetry of space group P-62c."]}, "run_times": {"this_property": ["Our DFT code, r²SCAN single point (16 atoms, 75 k-points): 14 s on 4 vCPUs (AMD EPYC).", "Our DFT code, HSE06 single point with band energies (16 atoms, 32 k-points, bands at 2 k-points): 30 s on 16 vCPUs (AMD EPYC).", "Our DFT code, r²SCAN single point with band energies (16 atoms, 108 k-points, bands at 4 k-points): 13 s on 4 vCPUs (AMD EPYC).", "Our DFT code, r²SCAN DFPT Γ-point phonons, permittivity and Born charges with their ground state (16 atoms, 75 k-points, further k-points of its own for the field's response): 26 s on 16 vCPUs (AMD EPYC).", "pydefect, finite-size charge corrections, 13 runs: 2 to 4 s each on 4 vCPUs (AMD EPYC), summing to 37 s.", "Its runs, timed or not, include those on the perfect crystal, and any on an element, but not those behind its hull of competing phases."]}}